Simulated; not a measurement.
{"formula": "K2TiI2Br4", "space_group": "C2/m", "property": "spin–orbit splittings at the band edges", "method": {"name": "r²SCAN with spin–orbit coupling", "program": "dft", "known_error": "In our tests on 11 semiconductors with no atom heavier than tellurium, r²SCAN's split-off energies were typically 5% under the measured ones (in Carrier and Wei, arXiv:cond-mat/0403409), while its gaps are usually too narrow, and its spin splittings have had only one test against measurement (Sakano et al., arXiv:1205.3005)."}, "notes": ["The bands, and so the gap, were made self-consistent with spin–orbit coupling, with no atom moved.", "The crystal has an inversion, which with time reversal keeps every level twofold, so no band's spins are split.", "Coordinates of k are in the reciprocal axes of the conventional cell.", "The remaining notes are on the crystal's structure and ground state.", "The gap of a halide in r²SCAN+rVV10 is typically 25 to 35% too narrow, by our tests.", "With spin–orbit coupling a gap in r²SCAN+rVV10 is usually too narrow, so it needn't be nearer the real one than the gap without."], "structure": {"cell": {"a": 13.153, "b": 7.341, "c": 7.46, "beta": 123.86}, "sites": [["K", "4i", 0.25, 0, 0.7884], ["Ti", "2a", 0, 0, 0], ["I", "4i", 0.2496, 0, 0.3166], ["Br", "8j", 0.0311, 0.2403, 0.7967]], "relaxed_in": "r²SCAN+rVV10", "starting_structure": "a calculated one from the Alexandria database"}, "values": {"r²SCAN_gap_without_the_coupling_eV": 1.49, "r²SCAN_gap_with_the_coupling_eV": 1.27, "valence_top_at": "Γ", "conduction_bottom_at": "zone-boundary point k = (0.5, 0.5, −0.5)", "valence_spin_splitting_meV": 0, "valence_spin_splitting_coefficient_α_eV_Å": 0, "conduction_spin_splitting_meV": 0, "conduction_spin_splitting_coefficient_α_eV_Å": 0}, "ground_state": {"method": "r²SCAN+rVV10", "program": "dft", "energy_above_hull_meV_per_atom": 6, "magnetic_order": "none"}, "notes_on_the_results": {"notes": ["Without the coupling, neither edge is a threefold level that lies clear of the other bands, so no split-off energy is given."]}, "run_times": {"this_property": ["r²SCAN single point, 2 runs (9 atoms): 7 s (3×3×3 k-mesh) and 22 s (5×5×5 k-mesh) on 4 vCPUs (Intel Xeon).", "r²SCAN single point with band energies (9 atoms, 3×3×3 k-mesh, bands at 88 k-points): 6 s on 16 vCPUs (Intel Xeon).", "r²SCAN single point with band energies (9 atoms, 3×3×3 k-mesh, bands at 56 k-points): 15 s on 4 vCPUs (Intel Xeon).", "r²SCAN+SOC single point with band energies (9 atoms, 3×3×3 k-mesh, with a search for the band edges over many further k-points): 8 s on 16 vCPUs (Intel Xeon).", "Together these used 6.7 vCPU-minutes."]}}